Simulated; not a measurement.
{"formula": "MgNi2O4", "space_group": "I4_1/amd", "property": "relaxed structure and formation energy", "method": {"name": "r²SCAN", "program": "dft", "known_error": "On oxides and halides in our tests, it missed measured formation enthalpies by 0.07 eV per atom and volumes by 1% on average. Its competing phases and elements may have used any of our builds. Put on one zero, their energies agreed within 0.13 meV per atom in nine of ten, but about one magnetic run in fifty ended in another state."}, "notes": ["A learned potential took the relaxation's first steps, and DFT finished it. No distortion of lower symmetry was looked for, except any that an order of spins or orbitals brings, so the crystal may be unstable against one.", "The hull is built from a list of measured and predicted phases of these elements, in the same method. Most of those were relaxed by a learned potential and then loosely by DFT, which in a few left the potential's cell as it was.", "In our tests the cohesive energies of 22 transition metals missed by 0.4 eV per atom on average, and a compound carries its elements' errors in proportion.", "The formation energy is relative to hcp Mg, ferromagnetic fcc Ni and O₂ molecules.", "The relaxed crystal is itself among the listed phases, one from the Materials Project.", "Without a U, r²SCAN can turn an insulating oxide or halide with moments into a metal.", "r²SCAN can give a metal moments that are too large, or that the real one lacks, and can choose the wrong order."], "caution": "Some of these results are doubtful; see the notes after them.", "values": {"formation_energy_eV_per_atom": -1.613, "energy_above_hull_meV_per_atom": 29, "cohesive_energy_eV_per_atom": 4.81, "band_gap_eV": 0.0, "states_at_fermi_level_per_eV_per_atom": 0.03, "unenhanced_sommerfeld_coefficient_mJ_per_K2_per_mol_of_atoms": 0.07, "density_g_per_cm3": 4.93, "volume_Å3_per_atom": 9.89, "magnetic_order": "ferromagnetic", "kind_of_order_is_decided_in_this_method": true, "net_moment_μB_per_formula_unit": 2.0, "dimensions_of_bonding": 3, "is_polar": false, "nearest_neighbours_Å": {"Ni–O": 1.89, "Mg–O": 1.96}, "neighbours": {"Mg": "4 O at 1.96 Å [MgO₄ tetrahedron, angles 104 to 112°]", "Ni": "6 O (4 at 1.89 and 2 at 2.10 Å) [NiO₆ octahedron, uneven bonds, angles 84 to 96°]", "O": "3 Ni (2 at 1.89 and 1 at 2.10 Å) and 1 Mg at 1.96 Å"}, "shortest_distances_of_other_pairs_Å": {"Ni–Ni": 2.8, "Mg–Ni": 3.32, "Mg–Mg": 3.57}, "lowest_mixture_of_other_formulas": [{"formula": "Ni2O3", "space_group": "R-3c", "share_of_atoms": 0.476, "formation_energy_eV_per_atom": -1.069, "structure_is_by_analogy": true}, {"formula": "Mg6NiO8", "space_group": "Fm-3m", "share_of_atoms": 0.357, "formation_energy_eV_per_atom": -2.605, "structure_is_by_analogy": true}, {"formula": "Ni3O4", "space_group": "Fd-3m", "share_of_atoms": 0.167, "formation_energy_eV_per_atom": -1.127, "structure_is_by_analogy": true}], "energy_above_that_mixture_meV_per_atom": 14}, "structure": {"origin_choice": 2, "cell": {"a": 5.603, "c": 8.824}, "sites": [["Mg", "4a", 0, 0.75, 0.125], ["Ni", "8d", 0, 0, 0.5], ["O", "16h", 0, 0.0253, 0.2621]], "relaxed_in": "r²SCAN", "before_relaxation": {"source": "a calculated one from the Materials Project", "space_group": "I4_1/amd", "origin_choice": 2, "cell": {"a": 5.615, "c": 8.785}, "sites": [["Mg", "4a", 0, 0.75, 0.125], ["Ni", "8d", 0, 0, 0.5], ["O", "16h", 0, 0.0255, 0.2624]]}}, "notes_on_the_results": {"notes": ["The states at the Fermi level are averaged over about 0.1 eV. Its bands overlap so little that this average may be what gives it most of them, so they and the Sommerfeld coefficient are only rough.", "Through its 4 O, Mg shares corners with 12 Ni. Through its 6 O, Ni shares edges with 6 Ni, and corners with 6 Mg.", "The crystal lies 29 meV per atom above another structure of this formula, one from our own calculations in space group Imma. That structure has a formation energy of −1.642 eV per atom and 9.9 Å³ per atom, and is listed with 14 atoms in its primitive cell. On its own mesh of k-points, that structure's gap is 0.8 eV in r²SCAN (a full calculation may find another magnetic order, and a gap that differs by about 1 eV).", "The gap depends on the magnetic order: on the k-points of the final runs in r²SCAN, an order with opposed spins at +4.6 meV per Ni has a gap of about 0.6 eV, where the given order has none.", "Any gap is under 0.05 eV, as the valence and conduction bands touch or nearly do. They are at most 0.02 eV apart."]}, "run_times": {"relaxation_and_ground_state": ["r²SCAN single point, 13 runs: from 10 s (14 atoms, 200 k-points, light settings) to 2.1 min (14 atoms, 864 k-points, spin-polarised) on 4 vCPUs, summing to 7.0 min.", "r²SCAN single point, 3 runs (spin-polarised): from 6 s (14 atoms, 200 k-points, light settings) to 34 s (28 atoms, 432 k-points) on 16 vCPUs, summing to 55 s.", "r²SCAN relaxation (14 atoms, 5×5×5 k-mesh, spin-polarised, 7 steps): 13 s on 4 vCPUs (AMD EPYC 9R45).", "r²SCAN relaxation (28 atoms, 432 k-points, spin-polarised, 5 steps): 6 s on one H100 GPU.", "r²SCAN single point with band energies, 4 runs (14 atoms, 864 k-points, spin-polarised): from 36 s (bands at 21 k-points) to 63 s (bands at 11 k-points) on 4 vCPUs, summing to 3.2 min.", "r²SCAN single point with band energies (14 atoms, 864 k-points, bands at 487 k-points, spin-polarised): 42 s on 16 vCPUs (AMD EPYC).", "Together these used 68 vCPU-minutes and 6 s of an H100."]}}